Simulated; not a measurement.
{"formula": "RuPS", "space_group": "P2_1/c", "property": "Raman spectrum", "method": {"name": "harmonic modes at Γ, from force constants, Born charges and Raman tensors by perturbation theory in r²SCAN, with Placzek's formula for a powder's areas at 532 nm and 300 K, off resonance", "program": "The DFT code, with our own scripts for the modes, their symmetries and their areas", "known_error": "In our tests on 40 insulators, half of 110 measured Raman lines were met within 1.4%, and nine in ten within 7%; the line of largest area was the one that is measured strongest in 8 of 10 crystals (whose spectra we took from memory), and no efficiency was set against a measured one."}, "notes": ["Strongest means of largest area. Widths aren't calculated, and a narrow line may stand taller.", "Only a few kinds of bond are examined in naming a mode's motion, so it may also stretch others."], "caution": "Some of these results are doubtful; see the notes after them.", "values": {"lines_allowed_by_symmetry": 18, "strongest_line_cm-1": 272, "strongest_line_percent_of_area": 28, "strongest_line_efficiency_1e-9_per_cm_per_sr": 11000, "total_efficiency_1e-9_per_cm_per_sr": 39000, "lines": [{"frequency_cm-1": 178, "symmetry": "Bg", "area_percent_of_strongest": 24, "kinetic_energy_and_motion": "Ru 65%, S 21%"}, {"frequency_cm-1": 183, "symmetry": "Ag", "area_percent_of_strongest": 11, "kinetic_energy_and_motion": "Ru 61%, P 20%, S 19%"}, {"frequency_cm-1": 196, "symmetry": "Ag", "area_percent_of_strongest": 4, "kinetic_energy_and_motion": "Ru 81%"}, {"frequency_cm-1": 199, "symmetry": "Bg", "area_percent_of_strongest": 3, "kinetic_energy_and_motion": "Ru 76%"}, {"frequency_cm-1": 272, "symmetry": "Ag", "area_percent_of_strongest": 100, "kinetic_energy_and_motion": "Ru 90%"}, {"frequency_cm-1": 273, "symmetry": "Bg", "area_percent_of_strongest": 42, "kinetic_energy_and_motion": "Ru 90%"}, {"frequency_cm-1": 294, "symmetry": "Bg", "area_percent_of_strongest": 1, "kinetic_energy_and_motion": "Ru 39%, P 36%, S 25%"}, {"frequency_cm-1": 296, "symmetry": "Ag", "area_percent_of_strongest": 2, "kinetic_energy_and_motion": "P 47%, Ru 32%, S 22%"}, {"frequency_cm-1": 317, "symmetry": "Ag", "area_percent_of_strongest": 3, "kinetic_energy_and_motion": "S 72%, P 23%; stretches Ru–S"}, {"frequency_cm-1": 325, "symmetry": "Bg", "area_percent_of_strongest": 19, "kinetic_energy_and_motion": "S 80%; stretches Ru–S"}, {"frequency_cm-1": 346, "symmetry": "Ag", "area_percent_of_strongest": 10, "kinetic_energy_and_motion": "P 69%, Ru 21%"}, {"frequency_cm-1": 350, "symmetry": "Bg", "area_percent_of_strongest": 7, "kinetic_energy_and_motion": "P 66%, S 21%"}, {"frequency_cm-1": 366, "symmetry": "Bg", "area_percent_of_strongest": 20, "kinetic_energy_and_motion": "P 83%"}, {"frequency_cm-1": 368, "symmetry": "Ag", "area_percent_of_strongest": 8, "kinetic_energy_and_motion": "P 79%"}, {"frequency_cm-1": 381, "symmetry": "Ag", "area_percent_of_strongest": 26, "kinetic_energy_and_motion": "S 60%, P 39%; stretches P–S"}, {"frequency_cm-1": 421, "symmetry": "Ag", "area_percent_of_strongest": 68, "kinetic_energy_and_motion": "S 88%; stretches Ru–S"}, {"frequency_cm-1": 436, "symmetry": "Bg", "area_percent_of_strongest": 1, "kinetic_energy_and_motion": "S 58%, P 42%; stretches P–S"}, {"frequency_cm-1": 481, "symmetry": "Bg", "area_percent_of_strongest": 2, "kinetic_energy_and_motion": "S 73%, P 27%; stretches Ru–S"}], "optical_modes_by_where_symmetry_allows_them": {"Raman": "9Ag + 9Bg", "infrared": "8Au + 7Bu"}, "mean_electronic_permittivity": 17.03}, "structure": {"cell": {"a": 5.747, "b": 5.772, "c": 5.812, "beta": 110.7}, "sites": [["Ru", "4e", 0.226, 0.0023, 0.2073], ["P", "4e", 0.3489, 0.1216, 0.6278], ["S", "4e", 0.1646, 0.6211, 0.309]], "relaxed_in": "r²SCAN", "starting_structure": "a calculated one from the Materials Project"}, "ground_state": {"method": "r²SCAN", "program": "dft", "energy_above_hull_meV_per_atom": 92, "magnetic_order": "none"}, "notes_on_the_results": {"notes": ["The line at 421 cm⁻¹ is 68% as strong as the strongest, so the calculation's error could make them change places.", "A spectrum might not resolve the strongest and the line at 273.3 cm⁻¹. As one line, they would have an efficiency of 15610 × 10⁻⁹ per cm and steradian, but only vibrations that symmetry makes equal count as one line here.", "In the vibration at 272 cm⁻¹, with the largest move of an atom taken as 0.1 Å, the first-order changes of length include −0.01 to +0.09 Å for Ru–S (2.32 to 2.34 Å long, and changing most at 2.32) and −0.09 to −0.01 Å for Ru–P (2.38 to 2.40 Å long).", "With a least direct gap of only 1.20 eV in r²SCAN, the Raman strengths are rough, and in our test a gap of 1.2 eV gave ZnO the wrong strongest line. They grow fast as a gap narrows, so any error in the gap shows in them, and a laser of 2.33 eV that is near the real gap, or above it, gives other strengths, by resonance.", "A separate calculation of its harmonic spectrum, by frozen waves, found no imaginary mode at its own wavevectors.", "The remaining notes are on the crystal's structure and ground state.", "The crystal lies 92 meV per atom above another structure of this formula, one from our own calculations in space group P2_1/c too but with its atoms arranged differently.", "At its size, the gap in r²SCAN is typically 20 to 40% too narrow, by our tests, and can be under half the real one."]}, "run_times": {"this_property": ["r²SCAN DFPT Γ-point phonons, permittivity and Born charges with their ground state (12 atoms, 150 k-points, further k-points of its own for the field's response): 54 s on 16 vCPUs (AMD EPYC).", "r²SCAN DFPT Raman tensors and χ⁽²⁾ with their ground state (12 atoms, 4×4×4 k-mesh, 5×5×5 k-mesh for the density and further k-points of its own for the field's response): 2.5 min on 16 vCPUs (AMD EPYC).", "Together these used 54 vCPU-minutes."]}}